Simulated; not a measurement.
{"material": "amorphous Hf₇₆Al₁₈La₆ oxynitride with 24% N", "nominal_atomic_percent": {"Al": 6.72, "Hf": 28.37, "La": 2.24, "N": 15.04, "O": 47.63}, "how_its_cells_were_made": "The learned potential PET-MAD-S 1.6 cooled 6 melts of about 100 atoms (starting temperature 4400 to 4500 K) at 96 to 99 K/ps, with its pressure corrected to DFT's, to 45% of their starting temperature, and then to 300 K in a few ps. VASP, in r²SCAN+rVV10 without spin, then relaxed each glass's atoms and volume at 0 K. Springs kept the hot anions from pairing. So fast a quench leaves more disorder than a real glass has, and the composition may really crystallise or unmix.", "cell": "Number 3 of 6. One cell's values scatter about the glass's.", "atoms_in_the_cell": {"Al": 6, "Hf": 28, "La": 3, "N": 15, "O": 47}, "structure": {"method": "A learned potential's quench, last relaxed in r²SCAN+rVV10 by our DFT code.", "cubic_cell_side_angstrom": 10.812, "positions_angstrom": {"Al": [[8.93, 6.17, 1.47], [5.42, 1.33, 7.49], [7.13, 3.94, 6.5], [6.07, 6.28, 7.51], [1.63, 10.31, 8.27], [9.63, 8.51, 3.66]], "Hf": [[2.31, 2.27, 8.49], [0.59, 1.49, 1.07], [7.47, 5.65, 4.14], [6.04, 1.18, 10.37], [8.02, 3.33, 1.27], [8.42, 8.38, 6.37], [2.65, 5.47, 7.48], [1.6, 7.01, 2.41], [8.51, 5.94, 9.14], [3.07, 0.24, 5.62], [1.93, 3.68, 3.78], [6.33, 8.15, 0.04], [8.25, 10.71, 1.55], [1.73, 8.09, 5.54], [0.15, 7.57, 8.18], [10.64, 8.74, 0.32], [3.46, 6.84, 10.39], [5.17, 8.83, 3.04], [4.67, 3.14, 5.12], [10.48, 0.04, 5.98], [3.83, 1.2, 2.6], [3.28, 9.89, 0.17], [4.88, 4.04, 1.84], [4.32, 6.22, 4.81], [9.66, 3.08, 4.06], [5.15, 4.15, 9.48], [10.38, 4.82, 6.68], [4.48, 8.77, 7.46]], "La": [[0.59, 4.61, 10.41], [7.1, 0.71, 4.63], [9.27, 0.91, 9.04]], "N": [[5.97, 5.21, 5.72], [6.76, 10.04, 2.81], [0.98, 6.37, 6.55], [6.22, 2.41, 6.24], [3.59, 7.18, 6.41], [6.03, 3.15, 0.28], [5.39, 2.33, 3.34], [8.59, 4.33, 5.45], [9.14, 6.7, 7.29], [2.61, 9.5, 6.95], [10.17, 0.05, 0.32], [9.85, 7.25, 9.91], [4.55, 8.29, 1.18], [0.73, 0.95, 7.58], [4.31, 8.65, 9.49]], "O": [[0.5, 8.07, 3.85], [3.14, 4.12, 9.18], [6.82, 4.64, 8.17], [3.07, 7.61, 3.78], [1.29, 10.48, 4.88], [1.83, 8.45, 0.69], [8.43, 1.82, 2.76], [7.55, 7.24, 1.31], [9.63, 4.32, 8.53], [0.52, 2.43, 2.95], [1.33, 2.37, 10.25], [3.64, 1.86, 6.81], [0.6, 9.28, 9.21], [8.84, 10.13, 7.35], [10.53, 6.9, 1.55], [6.64, 4.63, 2.56], [4.68, 0.4, 0.85], [9.33, 1.56, 5.32], [4.55, 5.97, 8.45], [8.54, 5.01, 0.19], [7.15, 9.96, 10.76], [9.48, 9.18, 2.06], [1.84, 6.61, 9.1], [1.17, 5.36, 3.28], [4.84, 5.47, 0.23], [9.03, 9.74, 4.79], [6.84, 0.92, 8.57], [4.72, 2.14, 9.01], [2.77, 0.27, 9.38], [2.3, 5.83, 0.88], [2.19, 0.26, 1.56], [6.42, 7.93, 6.78], [3.05, 2.95, 1.89], [5.87, 7.15, 3.88], [4.08, 10.36, 3.96], [10.01, 3.0, 0.71], [10.79, 8.8, 6.52], [3.17, 4.48, 5.76], [6.79, 7.01, 9.2], [3.92, 4.69, 3.53], [5.1, 10.57, 6.62], [0.43, 3.66, 5.19], [9.03, 4.81, 2.77], [8.61, 7.28, 4.45], [1.21, 3.92, 7.76], [2.97, 1.96, 4.4], [7.91, 1.52, 0.24]]}}, "density": {"method": "The volume that VASP's r²SCAN+rVV10 gave after the learned potential's quench.", "known_error": "It was 4% from the measured density (root mean square) in 45 oxide glasses and dense films.", "g_per_cm3": 8.59}, "thermal_conductivity": {"method": "Calculated by the harmonic theory of Allen and Feldman, in r²SCAN+rVV10 without spin, by our plane-wave PAW DFT code. That relaxed the cell's atoms again at its volume, to 0.003 eV/Å, and found its force constants by perturbation theory, at 500 eV and Γ. They were interpolated to 4×4×4 wavevectors, with the long-ranged forces of the Born charges. A mode's diffusivity sums its couplings to the others by the heat flux, and we gave that sum's delta function a Gaussian's standard deviation of 1.2 meV, which is four spacings of the lower half of the modes. The modes have Bose–Einstein statistics, and the structure is frozen at every temperature. Anharmonicity, the long free paths of sound waves, any electrons' heat and a film's interfaces are left out.", "known_error": "It usually reads low, and it failed its check on films. For about 55 bulk oxide glasses at room temperature, it gave a median 0.8 of the measured value, and 0.65 to 1.1 for eight in ten. About a quarter of those were measured as diffusivities, which we multiplied by our own heat capacities. For 19 oxide and nitride films the median was 0.8 too, but that range was 0.5 to 1.6, and it predicted the changes between one laboratory's films no better than assuming none. In–Zn and In–Ga–Zn oxides read 0.45 to 0.75, and no oxide of Hf or Zr could be checked. Other temperatures are nearly unchecked, and the cold values can be much lower still, as Si₃N₄'s was at 100 K.", "at_300_k_w_per_m_k": 0.775, "along_x_y_and_z_at_300_k_w_per_m_k": [0.769, 0.791, 0.766], "by_temperature_w_per_m_k": {"100 K": 0.377, "150 K": 0.518, "200 K": 0.63, "250 K": 0.714, "300 K": 0.775, "400 K": 0.854, "500 K": 0.898, "600 K": 0.925}}, "dielectric_response": {"method": "Perturbation theory in r²SCAN+rVV10 by our DFT code, on a shifted 2×2×2 mesh, with the ions' part from the harmonic modes at Γ. One soft mode can dominate that part in a cell.", "known_error": "These weren't themselves checked against measurements. In 356 oxide cells both constants were a median 2% above those of a method in VASP, whose static constant erred by about 25% against measured oxides. That one was 1.6 to 1.8 times too high for five of nine films with much La or Zr, and only 0.4 to 0.6 of the four highest measured constants, those of Nb₂O₅, SrTa₂O₆, LaLuO₃ and a bismuth borate.", "electronic_dielectric_constant": 4.82, "static_dielectric_constant": 20.2, "mean_born_charges_e": {"Al": 2.93, "Hf": 4.78, "La": 4.22, "N": -3.04, "O": -2.52}}, "run_times": ["r²SCAN+rVV10 relaxation, perturbation theory with a field and Allen–Feldman sums in our DFT code (99 atoms): 769 s on 16 vCPUs (AMD EPYC)."]}